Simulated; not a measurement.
{"formula": "Y8SiSe4S3", "space_group": "R-3m", "property": "surface energy and work function", "of": {"face": "(1 0 -1 1)", "terminations": ["half a plane of Y, with Se2S2 at 1.59 Å beneath it as cut", "half a plane of Y, with 2 Y at 0.08 Å and SiSe2S at 1.67 Å beneath it as cut"]}, "method": {"name": "r²SCAN on a slab", "program": "dft", "known_error": "In our r²SCAN tests, work functions were 0.2 eV too low on average and up to 0.7 (37 faces of 16 crystals), and five elements' mean surface energies within 21% of measurement; compounds' are untested."}, "notes": ["The surface stress is rough: in our test on one face of a metal, it went from 0.8 to 1.9 N/m with the mesh and the thickness.", "The cut leaves half of one plane on each side, and a face that ends in a whole plane can have very different values.", "The cut breaks 12.4 Y–Se (2.92 to 2.94 Å) and 8.9 Y–S (2.76 to 2.78 Å) bonds per nm², for the two new faces together.", "The slab's two sides differ, so its energy and stress are their means, and any pair of numbers is in the order of the terminations.", "The slab is bare and stoichiometric. A learned potential (PET-OMat) chose its cut and starting positions, from which r²SCAN relaxed it, with its middle held. A reconstruction may have been missed, and no other thickness was tried."], "values": {"mean_surface_energy_J_per_m2": 1.23, "work_function_eV": [2.22, 3.17], "mean_tensile_surface_stress_averaged_over_directions_N_per_m": 0.2, "outer_atoms_move_out_from_slab_middle_A": [{"Y": -0.53}, {"Y": -0.2}]}, "structure": {"cell": {"a": 8.004, "c": 19.969}, "sites": [["Y", "6c", 0, 0, 0.2576], ["Y", "18h", 0.1656, 0.8344, 0.0766], ["Si", "3a", 0, 0, 0], ["Se", "3b", 0, 0, 0.5], ["Se", "9d", 0.5, 0, 0.5], ["S", "9e", 0.5, 0, 0]], "relaxed_in": "r²SCAN", "starting_structure": "a calculated one from the Alexandria database", "slab": {"atoms": 32, "thickness_A": 13.1, "surface_cell": {"a": 8.0, "b": 8.1, "gamma": 119.6}}}, "ground_state": {"method": "r²SCAN", "program": "dft", "energy_above_hull_meV_per_atom": 3, "magnetic_order": "none"}, "notes_on_the_results": {"notes": ["Another cut of this face gives 1.37 J/m², as the mean of its two sides.", "Another cut of this face gives 1.15 J/m², as the mean of its two sides."]}, "run_times": {"this_property": ["The learned potential PET-OMat, first guess at the structure, which DFT may not use (16 atoms): 8 s on 4 vCPUs (Intel Xeon).", "The learned potential PET-OMat, screening and relaxations of candidate slabs, 3 runs (at most 112 atoms): from 39 s (1 face) to 2.5 min (13 faces) on 16 vCPUs (AMD EPYC), summing to 4.0 min.", "r²SCAN relaxation in a fixed cell, 6 runs (32 atoms, 25 k-points, cell with vacuum): from 23 s (7 steps) to 1.8 min (5 steps) on 16 vCPUs, summing to 7.6 min.", "r²SCAN single point, 9 runs: from 34 s to 88 s (both of those: 32 atoms, 49 k-points, cell with vacuum) on 16 vCPUs, summing to 7.6 min.", "Together these used 5.2 vCPU-hours.", "These runs were for 6 cuts of its faces together."]}}